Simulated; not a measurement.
{"formula": "Tl2TeBr6", "space_group": "P4/mnc", "property": "relaxed structure and ground state", "method": {"name": "r²SCAN", "program": "ABINIT 10.8.3", "in_general": "The crystal is relaxed with density functional theory in ABINIT, a plane-wave PAW code, using r²SCAN, a meta-GGA functional, with spin. DFT starts from a learned potential's guess (PET-MAD or PET-OMat) where that lies near the starting structure, and from the starting structure too where the guess goes far. A few collinear magnetic orders are tried wherever a moment survives, and the relaxation keeps the starting symmetry unless such an order lowers it. All this is at 0 K, for perfectly ordered crystals, without zero-point energy, spin–orbit coupling, a Hubbard U or long-range dispersion forces. ABINIT's PAW files are the JTH set, which was made with PBE.", "caveats": ["Spin–orbit coupling, which is left out, may narrow this gap. In our tests on 202 insulators with thallium, pooled over methods from PBE and r²SCAN to hybrids and G₀W₀, it took 0.15 eV off the gap in the median, and up to 1.0."]}, "values": {"volume_Å3_per_atom": 33.92, "density_g_per_cm3": 5.52, "formation_energy_eV_per_atom": -0.701, "band_gap_eV": 2.31, "least_direct_gap_eV": 2.49, "magnetic_order": "none"}, "structure": {"cell": {"a": 7.407, "c": 11.128}, "sites": [["Tl", "4d", 0, 0.5, 0.25], ["Te", "2a", 0, 0, 0], ["Br", "4e", 0, 0, 0.2452], ["Br", "8h", 0.2008, 0.307, 0]], "relaxed_in": "r²SCAN", "starting_structure": "a measured one from the Crystallography Open Database", "before_relaxation": {"space_group": "P4/mnc", "cell": {"a": 7.468, "c": 10.682}, "sites": [["Tl", "4d", 0, 0.5, 0.25], ["Te", "2a", 0, 0, 0], ["Br", "4e", 0, 0, 0.255], ["Br", "8h", 0.2292, 0.2883, 0]]}}, "measured": ["Measured at an unlisted temperature: a = 7.468 Å and c = 10.682 Å (Journal of Alloys and Compounds 367, 115, 2004; COD 1533512). The relaxed volume is 2.5% larger. In the measured cell, the relaxed fractional coordinates put every atom within 0.26 Å of its measured place."], "notes_on_the_results": {"notes": ["Relaxed Tl₂TeBr₆: space group P4/mnc, 18 atoms in the primitive cell, 33.92 Å³ per atom, 5.52 g/cm³", "Neighbours: Tl has 8 Br (4 at 3.46 and 4 at 3.70 Å) [distorted TlBr₈ cube; 4 more Br at 4.22 Å]. Te has 6 Br (4 at 2.72 and 2 at 2.73 Å) [TeBr₆ octahedron]. Br1 has 1 Te at 2.73 Å and 4 Tl at 3.70 Å. Br2 has 1 Te at 2.72 Å and 2 Tl at 3.46 Å.", "DFT ends in this structure both from the starting structure and from a learned potential's guess.", "Formation energy: −0.701 eV per atom, from hcp Tl (space group P6_3/mmc), trigonal Te (space group P3_121) and solid Br₂ (space group Cmce).", "Magnetism: no moments survive from a start with parallel spins.", "Band gap (r²SCAN): 2.31 eV, indirect, from M to R. The least direct gap is 2.49 eV, at R. Spin–orbit coupling, which is left out, may narrow this gap. In our tests on 202 insulators with thallium, pooled over methods from PBE and r²SCAN to hybrids and G₀W₀, it took 0.15 eV off the gap in the median, and up to 1.0."]}, "run_times": {"this_calculation": ["ABINIT, r²SCAN single point, 2 runs (18 atoms, 8 k-points, spin-polarised, light settings): 4.5 to 4.9 min each on 16 vCPUs.", "The learned potential PET-OMat, finite-difference Hessian to precondition DFT's relaxation, 3 runs (18 atoms): 6 to 11 s each on 4 vCPUs (AMD EPYC), summing to 28 s.", "ABINIT, r²SCAN relaxation, 3 runs (18 atoms): from 14 min (36 k-points, 3 steps) to 23 min (8 k-points, 6 steps) on 16 vCPUs (AMD EPYC), summing to 53 min.", "ABINIT, r²SCAN single point with band energies (18 atoms, 18 k-points, bands at 82 k-points): 15 min on 16 vCPUs (AMD EPYC).", "Together these used 21 vCPU-hours."]}}